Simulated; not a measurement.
{"formula": "LaCoSi2", "space_group": "Cmcm", "property": "Bader charges", "method": {"name": "r²SCAN, with Bader's analysis of the density", "program": "our DFT code", "known_error": "In our tests on over 100 crystals, our DFT code's and VASP's mean charges of an element differed by 0.01 e in the median, and by about 0.3 e at most, in perchlorates, where our DFT code's match a calculation with all the electrons."}, "notes": ["Sites are numbered by element in the order of the structure's list, and are given only where an element's atoms differ by 0.05 e or more.", "A Bader charge is not an oxidation state: in a salt it's usually smaller, and in an alloy it also counts how the atoms share the space.", "Our own script averages the atoms' charges, and gives any maximum of the density on a bond between two like atoms of a non-metal or metalloid to those atoms.", "Electrons between the atoms, as in an electride, count as an atom's unless the density has a maximum there.", "The remaining notes are on the crystal's structure and ground state.", "r²SCAN puts the magnetic metals Cr, Fe and Co too low in energy beside many of their compounds, so one that has been made can seem unstable, most of all where that element is among its competing phases."], "caution": "The crystal's structure or ground state is in some doubt; see the notes after the results.", "structure": {"cell": {"a": 4.238, "b": 16.627, "c": 4.08}, "sites": [["La", "4c", 0, 0.1089, 0.25], ["Co", "4c", 0, 0.3191, 0.25], ["Si", "4c", 0, 0.4568, 0.25], ["Si", "4c", 0, 0.7498, 0.25]], "relaxed_in": "r²SCAN", "starting_structure": "a calculated one from the Materials Project"}, "values": {"mean_charges_e": {"La": 1.48, "Co": -0.67, "Si": -0.41}, "charges_of_unlike_sites_e": {"Si1": -0.69, "Si2": -0.12}, "mean_basin_volumes_Å3": {"La": 20.4, "Co": 14.7, "Si": 18.4}}, "ground_state": {"method": "r²SCAN", "program": "our DFT code", "energy_above_hull_meV_per_atom": 26, "magnetic_order": "antiferromagnetic", "kind_of_order_is_decided_in_this_method": false}, "notes_on_the_results": {"notes": ["The remaining notes are on the crystal's structure and ground state.", "The crystal lies 26 meV per atom above another structure of this formula, one from Alexandria in space group R-3m.", "The magnetic order is undecided, since the lowest states are too close to rank with confidence. Only some starts reach its moments, and DFT often gives such a metal moments that the real one lacks, so this one's may not be real."]}, "run_times": {"this_property": ["Our DFT code, r²SCAN single point with Bader charges (16 atoms, 288 k-points, spin-polarised): 1.8 min on 16 vCPUs (AMD EPYC)."]}}